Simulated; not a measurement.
{"formula": "NaGe", "space_group": "P2_1/c", "property": "Bader charges", "method": {"name": "r²SCAN, with Bader's analysis of the density", "program": "our DFT code", "known_error": "In our tests on over 100 crystals, our DFT code's and VASP's mean charges of an element differed by 0.01 e in the median, and by about 0.3 e at most, in perchlorates, where our DFT code's match a calculation with all the electrons."}, "notes": ["Sites are numbered by element in the order of the structure's list, and are given only where an element's atoms differ by 0.05 e or more.", "A Bader charge is not an oxidation state: in a salt it's usually smaller, and in an alloy it also counts how the atoms share the space.", "Our own script averages the atoms' charges, and gives any maximum of the density on a bond between two like atoms of a non-metal or metalloid to those atoms.", "The remaining notes are on the crystal's structure and ground state.", "The gap in r²SCAN is typically 20 to 30% too narrow, by our tests."], "values": {"mean_charges_e": {"Na": 0.81, "Ge": -0.81}, "charges_of_unlike_sites_e": {"Ge1": -0.7, "Ge2": -0.83, "Ge3": -0.84, "Ge4": -0.89}, "mean_basin_volumes_Å3": {"Na": 11.1, "Ge": 39.1}}, "structure": {"cell": {"a": 11.763, "b": 6.643, "c": 11.418, "beta": 115.79}, "sites": [["Na", "4e", 0.0931, 0.0697, 0.2332], ["Na", "4e", 0.1409, 0.6446, 0.0502], ["Na", "4e", 0.3955, 0.6874, 0.8969], ["Na", "4e", 0.394, 0.163, 0.7637], ["Ge", "4e", 0.1248, 0.1824, 0.9938], ["Ge", "4e", 0.1946, 0.516, 0.3463], ["Ge", "4e", 0.3261, 0.5329, 0.595], ["Ge", "4e", 0.3225, 0.2073, 0.4753]], "relaxed_in": "r²SCAN", "starting_structure": "a calculated one from the Materials Project"}, "ground_state": {"method": "r²SCAN", "program": "our DFT code", "energy_above_hull_meV_per_atom": 0, "magnetic_order": "none"}, "run_times": {"this_property": ["Our DFT code, r²SCAN single point with Bader charges (32 atoms, 54 k-points): 31 s on 16 vCPUs (AMD EPYC)."]}}